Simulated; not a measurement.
{"formula": "NaNi2CoO6", "space_group": "C2/m", "property": "relaxed structure and formation energy", "method": {"name": "r²SCAN+U (U = 2.4 eV on Ni and 2.3 eV on Co)", "program": "dft", "known_error": "On oxides and halides with a U in our tests, it missed measured formation enthalpies by 0.03 eV per atom and volumes by 1% on average. Its competing phases and elements may have used any of our builds. Put on one zero, their energies agreed within 0.13 meV per atom in nine of ten, but about one magnetic run in fifty ended in another state."}, "notes": ["A learned potential took the relaxation's first steps, and DFT finished it. No distortion of lower symmetry was looked for, except any that an order of spins or orbitals brings, so the crystal may be unstable against one.", "The hull is built from a list of measured and predicted phases of these elements, in the same method. Most of those were relaxed by a learned potential and then loosely by DFT, which in a few left the potential's cell as it was.", "The energies of the metals with a U, and of O₂, F₂ and Cl₂, each have a shift that is fitted to measured formation enthalpies.", "A label such as O1 counts that element's sites, in the structure's order.", "The formation energy is relative to bcc Na, Ni's fitted energy, Co's fitted energy and O₂'s fitted energy.", "In a compound of low-spin Fe, Co or Ni without moments, the gap in r²SCAN+U can be too wide as well as too narrow."], "structure": {"cell": {"a": 4.811, "b": 8.325, "c": 5.833, "beta": 106.15}, "sites": [["Na", "2a", 0, 0, 0], ["Ni", "4h", 0, 0.1673, 0.5], ["Co", "2d", 0, 0.5, 0.5], ["O", "4i", 0.2182, 0, 0.6726], ["O", "8j", 0.2282, 0.3321, 0.6729]], "relaxed_in": "r²SCAN+U (U = 2.4 eV on Ni and 2.3 eV on Co)", "before_relaxation": {"source": "a calculated one, made by putting other elements into a structure from the Materials Project or the Crystallography Open Database and relaxing it with the learned potential PET-OMat", "space_group": "C2/m", "cell": {"a": 4.838, "b": 8.436, "c": 5.902, "beta": 105.66}, "sites": [["Na", "2a", 0, 0, 0], ["Ni", "4h", 0, 0.1674, 0.5], ["Co", "2d", 0, 0.5, 0.5], ["O", "4i", 0.2209, 0, 0.6715], ["O", "8j", 0.2245, 0.3348, 0.6718]]}}, "values": {"formation_energy_eV_per_atom": -1.128, "energy_above_hull_meV_per_atom": 0, "band_gap_eV": 1.76, "gap_is_direct": false, "least_direct_gap_eV": 1.9, "density_g_per_cm3": 4.37, "volume_Å3_per_atom": 11.22, "magnetic_order": "none", "dimensions_of_bonding": 3, "is_polar": false, "nearest_neighbours_Å": {"Ni–O": 1.86, "Co–O": 1.89, "Na–O": 2.42}, "neighbours": {"Na": "6 O (2 at 2.42 and 4 at 2.43 Å)", "Ni": "6 O (4 at 1.86 and 2 at 1.87 Å) [NiO₆ octahedron, angles 83 to 96°]", "Co": "6 O (4 at 1.89 and 2 at 1.90 Å) [CoO₆ octahedron, angles 84 to 96°]", "O1": "2 Ni at 1.86 Å, 1 Co at 1.90 Å and 1 Na at 2.42 Å", "O2": "2 Ni at 1.86 and 1.87 Å, 1 Co at 1.89 Å and 1 Na at 2.43 Å"}, "shortest_distances_of_other_pairs_Å": {"Ni–Co": 2.77, "Ni–Ni": 2.77, "Na–Co": 3.22, "Na–Ni": 3.23}, "lowest_mixture_of_other_formulas": [{"formula": "NaCo2O4", "space_group": "Pmmn", "share_of_atoms": 0.35, "formation_energy_eV_per_atom": -1.334, "structure_is_from": "the Materials Project"}, {"formula": "NaNi2O4", "space_group": "P2_1/m", "share_of_atoms": 0.35, "formation_energy_eV_per_atom": -1.155, "structure_is_from": "our own calculations"}, {"formula": "Ni7O8", "space_group": "Fm-3m", "share_of_atoms": 0.214, "formation_energy_eV_per_atom": -1.166, "structure_is_from": "our own calculations"}, {"formula": "O2", "share_of_atoms": 0.086}], "energy_above_that_mixture_meV_per_atom": -7}, "notes_on_the_results": {"notes": ["Through its 6 O, Na shares edges with 4 Ni and 2 Co, and corners with 4 Ni and 2 Co. Through its 6 O, Ni shares edges with 2 Na, 3 Ni and 3 Co, and corners with 2 Na. Through its 6 O, Co shares edges with 2 Na and 6 Ni, and corners with 2 Na.", "Another structure of this formula, one from our own calculations in space group Cc, lies 1 meV per atom above the crystal, which counts as a tie, and has nearly the same volume.", "This is the lowest state found from five collinear starts. With the two compared states relaxed and with the full k-points, this state lies 260 meV per Ni or Co atom below parallel spins.", "Occupations of the d shells' natural orbitals, out of 1 for each spin, with U = 2.3 eV on Co and 2.4 eV on Ni: Ni, 1.00 × 3, 0.54, 0.53 in both spins; Co, 0.98 × 3, 0.35, 0.34 in both spins.", "A run that starts from free atoms' orbitals, with high parallel spins, ends instead in another insulating state with moments of 2.9 μB. That lies 168 meV per atom above the lowest state that a search of the orbitals finds, with both on a starting guess that a learned potential had relaxed and DFT hadn't.", "The band gap is indirect, from the zone-boundary point k = (0, 1, 0) to a point near k = (0.23, 1, 0.26). The least direct gap lies at a point near k = (0.1, 1, 0.28). Here k is in the reciprocal axes of the conventional cell."]}, "run_times": {"relaxation_and_ground_state": ["The learned potential PET-OMat, first guess at the structure, which DFT may not use (10 atoms): 10 s on 4 vCPUs (Intel Xeon).", "r²SCAN+U single point, 9 runs (10 atoms): from 3 s (48 k-points, light settings) to 3.0 min (800 k-points, spin-polarised) on 4 vCPUs, summing to 6.1 min.", "r²SCAN+U single point, 3 runs (20 atoms, spin-polarised, light settings): from 13 s (80 k-points) to 29 s (90 k-points) on 16 vCPUs (Intel Xeon), summing to 58 s.", "r²SCAN+U single point (20 atoms, 192 k-points, spin-polarised): 4 s on one H100 GPU.", "r²SCAN+U search for the lowest filling of the orbitals, 2 runs (10 atoms, 3×3×3 k-mesh, spin-polarised, light settings): 79 s to 5.8 min each on 4 vCPUs (Intel Xeon).", "r²SCAN+U relaxation, 2 runs (10 atoms): 13 s (80 k-points, 5 steps) and 2.3 min (288 k-points, spin-polarised, 9 steps) on 4 vCPUs (Intel Xeon 6975P-C).", "r²SCAN+U relaxation (20 atoms, 84 k-points, spin-polarised, 6 steps): 6 s on one H100 GPU.", "r²SCAN+U single point (10 atoms, 84 k-points, spin-polarised): 18 s on 16 vCPUs (Intel Xeon).", "r²SCAN+U single point, 3 runs (10 atoms, spin-polarised, light settings): from 42 s (180 k-points) to 60 s (192 k-points) on 4 vCPUs, summing to 2.7 min.", "r²SCAN+U single point with band energies, 3 runs (10 atoms, 360 k-points): from 16 s (bands at 25 k-points) to 22 s (bands at 161 k-points) on 4 vCPUs (Intel Xeon 6975P-C), summing to 57 s.", "Together these used 98 vCPU-minutes and 10 s of an H100."]}}